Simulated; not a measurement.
{"formula": "Sr2MgRhO6", "space_group": "I4/m", "property": "relaxed structure and formation energy", "method": {"name": "r²SCAN", "program": "dft", "known_error": "On oxides and halides in our tests, it missed measured formation enthalpies by 0.07 eV per atom and volumes by 1% on average. Its competing phases and elements may have used any of our builds. Put on one zero, their energies agreed within 0.13 meV per atom in nine of ten, but about one magnetic run in fifty ended in another state."}, "notes": ["A learned potential took the relaxation's first steps, and DFT finished it. No distortion of lower symmetry was looked for, except any that an order of spins or orbitals brings, so the crystal may be unstable against one.", "The hull is built from a list of measured and predicted phases of these elements, in the same method. Most of those were relaxed by a learned potential and then loosely by DFT, which in a few left the potential's cell as it was.", "In our tests the cohesive energies of 22 transition metals missed by 0.4 eV per atom on average, and a compound carries its elements' errors in proportion.", "A label such as O1 counts that element's sites, in the structure's order.", "The formation energy is relative to fcc Sr (ferromagnetic in r²SCAN, unlike the real metal; the moments lower that metal by about 8 meV per Sr atom), hcp Mg, fcc Rh and O₂ molecules.", "Its gap is called direct or indirect in the zone of the magnetic cell, which is twice as large as the crystal's primitive cell and folds its bands.", "The calculation leaves out spin–orbit coupling, which is strong on Rh, and can change or remove the moments, and with them the order and any gap.", "r²SCAN can choose the wrong magnetic order, or give one to a crystal that really has none."], "caution": "Some of these results are doubtful; see the notes after them.", "values": {"formation_energy_eV_per_atom": -2.2, "energy_above_hull_meV_per_atom": 0, "cohesive_energy_eV_per_atom": 4.98, "band_gap_eV": 0.29, "gap_is_direct": true, "least_direct_gap_eV": 0.29, "density_g_per_cm3": 5.45, "volume_Å3_per_atom": 12.13, "magnetic_order": "antiferromagnetic", "net_moment_μB_per_formula_unit": 0.0, "dimensions_of_bonding": 3, "is_polar": false, "nearest_neighbours_Å": {"Rh–O": 1.91, "Mg–O": 2.03, "Sr–O": 2.61}, "neighbours": {"Sr": "12 O (4 at 2.61, 4 at 2.77 and 4 at 2.98 Å) [SrO₁₂ cuboctahedron]", "Mg": "6 O (4 at 2.03 and 2 at 2.04 Å) [MgO₆ octahedron]", "Rh": "6 O (4 at 1.91 and 2 at 1.92 Å) [RhO₆ octahedron]", "O1": "1 Rh at 1.92 Å, 1 Mg at 2.04 Å and 4 Sr at 2.77 Å", "O2": "1 Rh at 1.91 Å, 1 Mg at 2.03 Å and 4 Sr (2 at 2.61 and 2 at 2.98 Å)"}, "shortest_distances_of_other_pairs_Å": {"Sr–Mg": 3.4, "Sr–Rh": 3.4, "Sr–Sr": 3.91, "Mg–Rh": 3.91}, "lowest_mixture_of_other_formulas": [{"formula": "SrRhO3", "space_group": "Cmcm", "share_of_atoms": 0.5, "formation_energy_eV_per_atom": -1.853, "structure_is_by_analogy": true}, {"formula": "SrO2", "space_group": "C2/c", "share_of_atoms": 0.3, "formation_energy_eV_per_atom": -2.097, "structure_is_from": "OQMD"}, {"formula": "MgO", "space_group": "Fm-3m", "share_of_atoms": 0.2, "formation_energy_eV_per_atom": -2.973, "structure_is_from": "the Materials Project"}], "energy_above_that_mixture_meV_per_atom": -50}, "structure": {"cell": {"a": 5.534, "c": 7.923}, "sites": [["Sr", "4d", 0, 0.5, 0.25], ["Mg", "2a", 0, 0, 0], ["Rh", "2b", 0, 0, 0.5], ["O", "4e", 0, 0, 0.2576], ["O", "8h", 0.2241, 0.2914, 0]], "relaxed_in": "r²SCAN", "before_relaxation": {"source": "a calculated one from the Open Quantum Materials Database", "space_group": "R-3", "cell": {"a": 5.6, "c": 13.505}, "sites": [["Sr", "6c", 0, 0, 0.2504], ["Mg", "3a", 0, 0, 0], ["Rh", "3b", 0, 0, 0.5], ["O", "18f", 0.0083, 0.458, 0.249]]}}, "notes_on_the_results": {"notes": ["The crystal's relaxation began in space group R-3 with 10 atoms in the primitive cell, and didn't keep that symmetry, though it ended within 0.03 Å of some that it had lacked.", "Through its 12 O, Sr shares faces with 6 Sr, 4 Mg and 4 Rh, and corners with 12 Sr. Through its 6 O, Mg shares faces with 8 Sr, and corners with 6 Rh. Through its 6 O, Rh shares faces with 8 Sr, and corners with 6 Mg.", "The SrO₂ in the mixture lies 9 meV per atom below a measured form, which is in space group I4/mmm (COD 1010114).", "Another structure of this formula, one from Alexandria in space group P2_1/c, lies 1 meV per atom above the crystal, which counts as a tie, and has nearly the same volume.", "The magnetic order is undecided, since the states that were compared may fill their orbitals differently.", "Without a U, the gap in r²SCAN of a compound with moments on an open d shell can be several times too narrow."]}, "run_times": {"relaxation_and_ground_state": ["The learned potential PET-MAD, first guess at the structure, which DFT may not use (10 atoms): 11 s on 4 vCPUs (AMD EPYC).", "r²SCAN single point, 4 runs (10 atoms): from 6 s (4×4×4 k-mesh, spin-polarised) to 12 s (6×6×6 k-mesh, spin-polarised, light settings) on 4 vCPUs (AMD EPYC), summing to 34 s.", "r²SCAN single point, 6 runs (spin-polarised): from 7 s (20 atoms, 81 k-points, light settings) to 14 s (20 atoms, 108 k-points, light settings) on 16 vCPUs (AMD EPYC), summing to 64 s.", "r²SCAN relaxation, 4 runs (spin-polarised): from 13 s (10 atoms, 7×7×7 k-mesh, 6 steps) to 24 s (20 atoms, 72 k-points, 6 steps) on 16 vCPUs (AMD EPYC), summing to 81 s.", "r²SCAN single point with band energies, 3 runs (20 atoms, 150 k-points, spin-polarised): from 16 s (bands at 15 k-points) to 41 s (bands at 275 k-points) on 16 vCPUs (AMD EPYC), summing to 78 s.", "Together these used 62 vCPU-minutes."]}}